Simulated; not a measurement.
{"material": "amorphous SiO₂/largely crystalline HfO₂ with an oxide layer of 75% Eu and 25% Pr", "family": "dipole layers between amorphous silica and largely crystalline hafnia", "design": {"dopant": "Eu", "codopant": "Pr", "share": 25}, "added_cations_1e14_per_cm2": {"Eu": 5.44, "Pr": 1.81}, "method": "Learned potentials made this structure. NEP89 quenched the two films, and PET-MAD relaxed them, and then, with every mass set to 25 u, melted the middle of the stack at 5000 K, held it at 3200 K for 4.5 ps, cooled it to 1400 K in 9 ps and then to 100 K, and relaxed it. r²SCAN in VASP at 420 eV (PAW, Γ point, dipole correction) then relaxed it for up to 12 steps, towards 0.12 eV/Å. Atoms tagged 0 stayed where the potentials put them, and those tagged 2 moved as one body. A threshold shift is the vacuum step of a blank, which is the same stack with a layer of HfO₂, less this stack's. The learned potential is poor for open 4f shells, so it melted Y in place of Eu, and only the DFT relaxation tells the two apart. There Eu is trivalent, with its 4f electrons held in the core, so their levels are left out of the gap. The learned potential is poor for open 4f shells, so it melted La in place of Pr, and only the DFT relaxation tells the two apart. There Pr is trivalent, with its 4f electrons held in the core, so their levels are left out of the gap. Our DFT code has no PAW file of Eu, Gd or Yb with 4f in the core, so VASP calculated these cells. The undoped ones are our DFT code's.", "check_against_measurements": "This method missed its check: for six elements, differences between mean shifts were 0.32 V off, where 0.25 was allowed and predicting no change gives 0.44. That supports a large change's direction, and not its size. The other quantities are unchecked. No measured shift was compared for Eu. No measured shift was compared for Pr.", "limits": "There is no silicon channel, gate metal or fixed charge, and the layer was put at the interface by hand. The potentials have no explicit long-range electrostatics. PET-MAD's energies favour large dipoles more than r²SCAN's do, so it probably exaggerates differences between layers. The slab's free faces can set its gap. The melt's height is fixed by an assumed volume for each oxide, which the added thickness mostly repeats.", "note": "This is one small glass. Its step scatters from glass to glass by 0.6 to 1.2 V, depending on the layer, so only the mean of many is a prediction. A state's shares are of its weight inside VASP's PAW spheres, and another division would give other shares.", "caution": "Some of these results are doubtful; see the notes after them.", "zero_of_the_shifts": "The blank only adds HfO₂ to HfO₂, which should shift nothing, yet its vacuum step lies 0.26 ± 0.05 V from that of the stack with no layer, for an unknown cause. So the zero of these shifts is unsure by about that much, and those from the blank were mostly more negative than the measured ones.", "threshold_shift_of_all_cells_V": {"mean": -0.383, "standard_error": 0.066, "cells": 128, "mean_from_the_stack_with_no_layer": -0.118}, "r2SCAN": {"vacuum_step_hafnia_less_silica_eV": -0.086, "slab_gap_eV": 3.652, "highest_filled_state_shares": {"Si": 0.0, "O": 0.92, "Hf": 0.03, "Eu": 0.03, "Pr": 0.01}, "lowest_empty_state_shares": {"Si": 0.42, "O": 0.55, "Hf": 0.0, "Eu": 0.02, "Pr": 0.0}, "threshold_shift_V": -1.698, "largest_force_left_eV_per_angstrom": 0.109, "dopants": {"Eu": {"effective_coordination_number": 5.19, "oxygen_bond_angstrom": 2.308, "share_of_its_oxygens_on_Si": 0.54, "share_of_its_oxygens_on_Hf": 0.38}, "Pr": {"effective_coordination_number": 5.44, "oxygen_bond_angstrom": 2.418, "share_of_its_oxygens_on_Si": 0.36, "share_of_its_oxygens_on_Hf": 0.45}}, "Si_O_Si_bridges": 41, "oxygens_on_one_Si": 13, "O_O_bonds": 0}, "structure_from_the_learned_potentials": {"cell_angstrom": [10.5, 10.5, 29.0], "elements": "Si Si Si O O Si O Si O O O O O Si O Si O Si O O O Si O O Si O O O O O Si Si Si O Si Si O Si O O O O Si O Si O O O O O Si Si O O O Si Si O O O Si O O Si O O O O O O O O O O Hf O Hf Hf Hf O O Hf O O O O O O Hf Hf O Hf Hf O O Hf Hf O O Hf Hf Hf O O O Hf O Hf O Hf Hf O O O O O Hf O O Hf O O O O O O O O O O Hf O O O O O Hf O O Hf O O O Hf Eu Pr O O Pr Eu O O Eu Eu O O O Eu O O O O O Eu", "tags": "01111111100001010101110111110010001100111110011111000000000100001001011121112222112112211221212212122121211122121112112211112121121122212122222111111111111111111111", "positions_angstrom": [[6.223, 4.49, 6.416], [5.367, 4.565, 9.164], [8.956, 2.249, 11.004], [8.226, 10.029, 13.887], [7.652, 7.106, 11.215], [2.564, 5.443, 9.55], [1.104, 4.86, 9.164], [0.308, 6.818, 12.639], [5.697, 6.063, 9.786], [4.187, 0.811, 5.766], [7.568, 8.087, 5.868], [6.368, 3.982, 7.944], [7.666, 4.291, 5.668], [5.072, 9.282, 14.345], [9.73, 7.758, 7.349], [5.888, 2.105, 11.005], [4.166, 2.169, 7.96], [8.921, 4.352, 13.428], [9.373, 4.705, 7.603], [7.429, 4.947, 13.775], [1.844, 9.575, 13.309], [3.036, 9.055, 12.368], [4.89, 8.663, 6.221], [3.537, 7.487, 12.351], [7.438, 0.415, 14.989], [3.801, 4.792, 8.702], [5.96, 7.965, 14.112], [9.864, 0.99, 11.387], [3.679, 10.112, 8.059], [10.27, 10.38, 7.076], [6.935, 9.592, 8.887], [9.988, 9.17, 8.09], [6.169, 7.696, 6.676], [6.127, 0.39, 8.241], [6.546, 7.366, 10.152], [3.141, 5.928, 12.545], [9.416, 6.224, 5.319], [9.2, 7.764, 5.814], [4.428, 3.324, 19.867], [2.881, 5.199, 11.117], [4.328, 9.823, 12.994], [0.661, 7.538, 11.161], [1.65, 8.244, 9.994], [8.571, 9.499, 8.767], [10.389, 3.931, 8.615], [6.284, 9.025, 10.275], [9.569, 3.211, 9.803], [5.535, 3.567, 10.382], [2.505, 7.052, 9.302], [8.785, 3.205, 12.301], [9.216, 4.729, 5.973], [3.746, 9.859, 6.439], [6.428, 7.874, 8.3], [5.076, 3.48, 5.811], [2.205, 9.547, 5.899], [0.645, 10.102, 5.743], [0.906, 2.618, 6.074], [0.977, 9.071, 8.71], [0.717, 1.18, 5.271], [5.652, 2.154, 12.557], [3.995, 2.358, 6.34], [5.842, 6.102, 6.378], [2.51, 2.918, 5.948], [4.596, 0.791, 8.722], [4.784, 1.072, 10.286], [0.59, 2.769, 7.694], [10.373, 3.712, 5.397], [2.59, 9.296, 10.802], [10.183, 8.895, 5.048], [10.132, 7.923, 13.632], [7.43, 1.738, 10.567], [4.054, 5.056, 13.515], [9.746, 4.713, 22.13], [8.111, 0.096, 16.445], [8.0, 4.819, 18.707], [2.794, 6.148, 18.447], [0.997, 0.578, 22.423], [6.246, 8.486, 23.52], [2.742, 3.24, 23.522], [6.246, 9.96, 22.131], [9.609, 3.631, 18.018], [9.795, 2.224, 19.782], [6.245, 1.988, 21.937], [9.63, 8.846, 18.197], [2.857, 8.916, 18.376], [4.494, 1.943, 23.895], [0.996, 1.948, 23.895], [4.415, 0.844, 20.275], [6.235, 2.275, 19.791], [9.745, 3.242, 23.522], [2.747, 9.963, 22.136], [9.683, 7.548, 19.857], [6.242, 3.238, 23.522], [0.939, 6.118, 20.243], [0.996, 7.196, 23.896], [9.749, 8.491, 23.524], [4.496, 10.071, 18.707], [2.746, 1.99, 21.937], [2.77, 0.884, 18.108], [4.495, 0.576, 22.422], [4.493, 5.824, 22.415], [7.956, 10.151, 18.454], [6.249, 7.236, 21.933], [4.588, 6.078, 20.234], [7.991, 1.943, 23.893], [1.001, 9.986, 18.419], [6.372, 6.192, 18.285], [2.678, 2.248, 19.665], [7.996, 7.193, 23.889], [0.995, 5.829, 22.419], [6.248, 7.502, 19.847], [0.992, 4.39, 23.949], [8.051, 3.377, 20.106], [0.973, 3.4, 19.857], [6.341, 3.683, 18.251], [4.494, 4.384, 23.943], [1.004, 5.018, 18.464], [0.949, 8.612, 19.96], [9.752, 1.992, 21.939], [2.746, 8.488, 23.522], [1.025, 0.867, 20.217], [4.648, 5.346, 16.431], [6.176, 0.848, 18.378], [8.053, 0.852, 20.176], [7.994, 4.386, 23.945], [7.98, 6.099, 20.317], [9.748, 9.963, 22.135], [7.92, 8.666, 19.994], [9.848, 0.955, 18.194], [6.245, 4.71, 22.13], [2.757, 7.525, 19.859], [3.716, 2.562, 15.099], [4.497, 7.191, 23.889], [2.744, 7.24, 21.935], [9.756, 7.242, 21.936], [4.569, 8.649, 20.162], [7.994, 5.825, 22.418], [9.61, 6.218, 18.326], [2.742, 4.712, 22.134], [7.995, 0.574, 22.422], [4.498, 9.633, 23.947], [7.994, 9.635, 23.948], [0.998, 9.638, 23.952], [4.497, 4.867, 18.452], [5.658, 3.342, 14.235], [2.558, 0.425, 15.384], [4.128, 8.903, 15.606], [6.132, 8.822, 18.075], [2.619, 4.54, 15.444], [7.887, 7.234, 13.495], [0.99, 9.438, 16.5], [0.418, 1.191, 14.833], [10.259, 10.38, 13.192], [9.477, 2.242, 16.08], [7.544, 2.054, 14.941], [9.644, 5.672, 12.631], [8.045, 7.187, 15.746], [10.116, 7.555, 16.336], [1.636, 6.07, 13.26], [5.857, 0.096, 14.899], [0.924, 5.742, 16.552], [9.774, 3.938, 14.718], [2.673, 3.713, 17.97], [5.894, 7.256, 16.332]]}, "structure_after_r2SCAN": {"cell_angstrom": [10.5, 10.5, 29.0], "elements": "Si Si Si O O Si O Si O O O O O Si O Si O Si O O O Si O O Si O O O O O Si Si Si O Si Si O Si O O O O Si O Si O O O O O Si Si O O O Si Si O O O Si O O Si O O O O O O O O O O Hf O Hf Hf Hf O O Hf O O O O O O Hf Hf O Hf Hf O O Hf Hf O O Hf Hf Hf O O O Hf O Hf O Hf Hf O O O O O Hf O O Hf O O O O O O O O O O Hf O O O O O Hf O O Hf O O O Hf Eu Pr O O Pr Eu O O Eu Eu O O O Eu O O O O O Eu", "tags": "01111111100001010101110111110010001100111110011111000000000100001001011121112222112112211221212212122121211122121112112211112121121122212122222111111111111111111111", "positions_angstrom": [[6.223, 4.49, 6.416], [5.342, 4.551, 9.14], [8.954, 2.203, 10.894], [8.322, 10.072, 13.642], [7.782, 7.032, 10.913], [2.587, 5.434, 9.446], [1.112, 4.847, 9.148], [0.429, 6.78, 12.508], [5.626, 6.058, 9.748], [4.187, 0.811, 5.766], [7.568, 8.087, 5.868], [6.368, 3.982, 7.944], [7.666, 4.291, 5.668], [5.176, 9.38, 14.075], [9.73, 7.758, 7.349], [5.874, 2.105, 10.993], [4.166, 2.169, 7.96], [9.045, 4.355, 13.246], [9.373, 4.705, 7.603], [7.562, 4.97, 13.568], [1.998, 9.547, 13.151], [3.178, 9.071, 12.181], [4.89, 8.663, 6.221], [3.675, 7.503, 12.171], [7.557, 0.442, 14.769], [3.8, 4.755, 8.59], [6.034, 8.052, 13.815], [9.893, 0.932, 11.098], [3.679, 10.112, 8.059], [10.27, 10.38, 7.076], [6.956, 9.646, 8.94], [9.988, 9.17, 8.09], [6.169, 7.696, 6.676], [6.127, 0.39, 8.241], [6.556, 7.339, 10.007], [3.263, 5.956, 12.411], [9.416, 6.224, 5.319], [9.2, 7.764, 5.814], [4.507, 3.421, 19.561], [2.956, 5.218, 11.003], [4.463, 9.907, 12.708], [0.78, 7.524, 11.061], [1.734, 8.224, 9.891], [8.571, 9.499, 8.767], [10.389, 3.931, 8.615], [6.29, 9.003, 10.277], [9.514, 3.239, 9.753], [5.5, 3.553, 10.352], [2.538, 7.034, 9.14], [8.897, 3.099, 12.239], [9.216, 4.729, 5.973], [3.746, 9.859, 6.439], [6.428, 7.874, 8.3], [5.076, 3.48, 5.811], [2.205, 9.547, 5.899], [0.645, 10.102, 5.743], [0.906, 2.618, 6.074], [0.977, 9.071, 8.71], [0.717, 1.18, 5.271], [5.692, 2.173, 12.543], [3.995, 2.358, 6.34], [5.842, 6.102, 6.378], [2.51, 2.918, 5.948], [4.596, 0.791, 8.722], [4.772, 1.067, 10.284], [0.59, 2.769, 7.694], [10.373, 3.712, 5.397], [2.709, 9.291, 10.628], [10.183, 8.895, 5.048], [10.235, 7.881, 13.489], [7.406, 1.72, 10.513], [4.176, 5.097, 13.382], [9.815, 4.853, 21.822], [8.219, 0.066, 16.207], [8.071, 4.925, 18.448], [2.889, 6.24, 18.167], [1.066, 0.718, 22.115], [6.315, 8.626, 23.212], [2.811, 3.38, 23.214], [6.315, 10.1, 21.823], [9.704, 3.74, 17.806], [9.863, 2.354, 19.518], [6.315, 2.128, 21.63], [9.713, 8.957, 17.966], [2.929, 9.025, 18.101], [4.563, 2.083, 23.587], [1.065, 2.088, 23.587], [4.481, 0.964, 19.974], [6.319, 2.372, 19.493], [9.815, 3.382, 23.215], [2.816, 10.103, 21.829], [9.755, 7.652, 19.574], [6.312, 3.378, 23.214], [1.017, 6.234, 19.954], [1.065, 7.336, 23.588], [9.818, 8.631, 23.216], [4.571, 10.166, 18.436], [2.815, 2.13, 21.629], [2.833, 0.984, 17.815], [4.565, 0.716, 22.114], [4.563, 5.965, 22.108], [8.032, 10.232, 18.221], [6.318, 7.376, 21.625], [4.654, 6.196, 19.954], [8.061, 2.083, 23.586], [1.07, 10.09, 18.182], [6.411, 6.256, 18.04], [2.75, 2.347, 19.374], [8.066, 7.333, 23.581], [1.064, 5.97, 22.112], [6.308, 7.609, 19.566], [1.061, 4.53, 23.641], [8.113, 3.497, 19.835], [1.055, 3.498, 19.6], [6.437, 3.761, 17.962], [4.564, 4.524, 23.636], [1.075, 5.107, 18.22], [1.03, 8.702, 19.678], [9.821, 2.132, 21.631], [2.816, 8.629, 23.214], [1.109, 0.979, 19.926], [4.738, 5.309, 16.163], [6.261, 0.932, 18.102], [8.114, 0.979, 19.9], [8.063, 4.526, 23.637], [8.046, 6.22, 20.026], [9.817, 10.103, 21.828], [7.98, 8.768, 19.712], [9.905, 1.046, 17.969], [6.314, 4.85, 21.822], [2.838, 7.633, 19.565], [3.734, 2.568, 14.984], [4.566, 7.331, 23.581], [2.814, 7.38, 21.628], [9.826, 7.382, 21.628], [4.638, 8.762, 19.878], [8.064, 5.965, 22.11], [9.68, 6.311, 18.068], [2.812, 4.852, 21.826], [8.065, 0.715, 22.114], [4.567, 9.773, 23.639], [8.064, 9.775, 23.64], [1.067, 9.778, 23.644], [4.563, 4.951, 18.203], [5.734, 3.395, 14.27], [2.666, 0.461, 15.187], [4.192, 9.005, 15.309], [6.19, 8.91, 17.818], [2.678, 4.582, 15.244], [7.967, 7.247, 13.234], [1.039, 9.589, 16.262], [0.576, 1.29, 14.523], [10.404, 10.396, 12.96], [9.641, 2.275, 15.883], [7.676, 2.082, 14.776], [9.798, 5.616, 12.388], [8.079, 7.23, 15.516], [10.206, 7.636, 16.065], [1.771, 6.088, 13.153], [5.969, 0.157, 14.679], [1.003, 5.79, 16.325], [9.926, 4.031, 14.537], [2.722, 3.807, 17.711], [5.921, 7.329, 16.068]]}, "notes_on_the_results": {"known_limit": "Where our DFT code holds a lanthanide's 4f shell in the core, it uses pslibrary's PAW files with an added f projector. That projector was set by agreement with VASP, so a repeat in VASP isn't wholly independent. "}, "run_times": ["melt and quench of 2 cells with the learned potential PET-MAD, 64 runs (164 atoms): 2,054 to 5,279 s each on 4 vCPUs (AMD EPYC, Intel Xeon).", "r²SCAN relaxation in VASP, 128 runs (164 atoms): 1,186 to 5,922 s each on 16 vCPUs (AMD EPYC, Intel Xeon).", "HSE06 single point in VASP, 4 runs (164 atoms): 1,214 to 2,394 s each on 16 vCPUs (AMD EPYC)."]}